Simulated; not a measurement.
{"formula": "LaSeF", "space_group": "P6_3/mmc", "property": "electronic permittivity and Born charges", "method": {"name": "HSE06 perturbation theory, with the ions held, on the structure from r²SCAN", "program": "dft", "known_error": "In our tests of HSE06 on 19 crystals without moments, the electronic permittivity was typically 2% from the measured one, and at worst 35% too low."}, "notes": ["The indices and the reflectance, at normal incidence, hold well below the gap and above the vibrations, and the polarisability is by Clausius and Mossotti's relation. A single permittivity is a mean over directions, and the single index and the reflectance follow from the mean electronic permittivity. The principal indices are listed lowest first, and the birefringence is their spread.", "Tensors have x along a and y in the plane of a and b, and a Born tensor is that of the atom at its site's listed position, with a row for each direction of the field.", "The structure's stability wasn't tested in HSE06.", "The remaining notes are on the crystal's structure and ground state.", "The gap in r²SCAN is typically 20 to 30% too narrow, by our tests."], "caution": "The crystal's structure or ground state is in some doubt; see the notes after the results.", "values": {"electronic_permittivity": 5.49, "refractive_index": 2.34, "principal_refractive_indices": [2.315, 2.315, 2.4], "birefringence": 0.085, "reflectance_below_the_gap": 0.161, "electronic_polarisability_Å3_per_formula_unit": 9.11, "electronic_permittivity_tensor": [[5.36, 0, 0], [0, 5.36, 0], [0, 0, 5.76]], "born_charges_e": [{"site": "La", "mean": 4.28, "tensor": [[4.42, 0, 0], [0, 4.42, 0], [0, 0, 3.99]]}, {"site": "Se", "mean": -2.45, "tensor": [[-2.28, 0, 0], [0, -2.28, 0], [0, 0, -2.79]]}, {"site": "F", "mean": -1.82, "tensor": [[-2.14, 0, 0], [0, -2.14, 0], [0, 0, -1.2]]}]}, "structure": {"cell": {"a": 4.223, "c": 8.246}, "sites": [["La", "2c", "1/3", "2/3", 0.25], ["Se", "2a", 0, 0, 0], ["F", "2d", "1/3", "2/3", 0.75]], "relaxed_in": "r²SCAN", "starting_structure": "a calculated one from the Materials Project"}, "ground_state": {"method": "r²SCAN", "program": "dft", "energy_above_hull_meV_per_atom": 0, "magnetic_order": "none"}, "notes_on_the_results": {"notes": ["The remaining notes are on the crystal's structure and ground state.", "Only estimates put some other structures of this formula higher, so one may still be lower. They rest partly on a stored DFT result in the DFT code's r²SCAN+D4, shifted by a fit to the scale of the DFT code's r²SCAN, and partly on structures that a learned potential relaxed, and DFT didn't."]}, "run_times": {"this_property": ["HSE06 single point (6 atoms, 75 k-points): 11 s on 16 vCPUs (AMD EPYC).", "HSE06 DFPT permittivity and Born charges with their ground state (6 atoms, 75 k-points, 144-point k-mesh for the field's response in a reduced basis, 18-point k-mesh for the exact exchange in that response): 5.5 min on 16 vCPUs (AMD EPYC).", "Together these used 90 vCPU-minutes."]}}